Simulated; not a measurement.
{"formula": "K3NdV2O8", "space_group": "P2_1/m", "property": "electronic permittivity and Born charges", "method": {"name": "HSE06 perturbation theory, with the ions held, on the structure from r²SCAN", "program": "our DFT code", "known_error": "In our tests of HSE06 on 19 crystals without moments, the electronic permittivity was typically 2% from the measured one, and at worst 35% too low, but no tested crystal had 4f in the core."}, "notes": ["The indices and the reflectance, at normal incidence, hold well below the gap and above the vibrations, and the polarisability is by Clausius and Mossotti's relation. A single permittivity is a mean over directions, and the single index and the reflectance follow from the mean electronic permittivity. The principal indices are listed lowest first, and the birefringence is their spread.", "Tensors have x along a and y in the plane of a and b, and a Born tensor is that of the atom at its site's listed position, with a row for each direction of the field. An element's sites are numbered in the structure's order.", "The remaining notes are on the crystal's structure and ground state.", "Nd is calculated as trivalent, with its 4f electrons held in the core, so their moment and levels are left out. Its PAW file is pslibrary's, regenerated with an added f projector that was set by agreement with VASP.", "The gap in r²SCAN is usually too narrow, but the 4f levels that are left out, above all Pr's and Tb's, can really lie inside a wide gap, and make the real one narrower still."], "caution": "Some of these results are doubtful; see the notes after them.", "structure": {"cell": {"a": 7.532, "b": 5.927, "c": 9.912, "beta": 90.72}, "sites": [["K", "2e", 0.0052, 0.25, 0.1911], ["K", "2e", 0.3129, 0.25, 0.9198], ["K", "2e", 0.8643, 0.25, 0.5875], ["Nd", "2e", 0.507, 0.25, 0.2921], ["V", "2e", 0.3062, 0.25, 0.5763], ["V", "2e", 0.7416, 0.25, 0.9134], ["O", "2e", 0.2088, 0.25, 0.4196], ["O", "2e", 0.5266, 0.25, 0.5437], ["O", "2e", 0.6726, 0.25, 0.0779], ["O", "2e", 0.9636, 0.25, 0.9073], ["O", "4f", 0.2497, 0.0129, 0.6652], ["O", "4f", 0.3386, 0.5127, 0.1672]], "relaxed_in": "r²SCAN", "starting_structure": "a calculated one from the Materials Project"}, "values": {"electronic_permittivity": 3.09, "refractive_index": 1.76, "principal_refractive_indices": [1.713, 1.774, 1.784], "birefringence": 0.071, "reflectance_below_the_gap": 0.075, "electronic_polarisability_Å3_per_formula_unit": 21.7, "electronic_permittivity_tensor": [[2.93, 0, 0], [0, 3.15, 0], [0, 0, 3.18]], "born_charges_e": [{"site": "K1", "mean": 1.3, "tensor": [[1.38, 0, 0.11], [0, 1.23, 0], [0.05, 0, 1.3]]}, {"site": "K2", "mean": 1.19, "tensor": [[1.28, 0, -0.01], [0, 1.14, 0], [0.04, 0, 1.16]]}, {"site": "K3", "mean": 1.22, "tensor": [[1.45, 0, 0.04], [0, 1.14, 0], [-0.01, 0, 1.08]]}, {"site": "Nd", "mean": 4.42, "tensor": [[3.37, 0, -0.03], [0, 4.83, 0], [0.38, 0, 5.04]]}, {"site": "V1", "mean": 3.28, "tensor": [[2.69, 0, -0.08], [0, 3.64, 0], [-0.41, 0, 3.51]]}, {"site": "V2", "mean": 3.69, "tensor": [[3.58, 0, 0.05], [0, 3.79, 0], [0.04, 0, 3.71]]}, {"site": "O1", "mean": -1.73, "tensor": [[-1.47, 0, -0.61], [0, -0.95, 0], [-0.39, 0, -2.76]]}, {"site": "O2", "mean": -1.6, "tensor": [[-2.29, 0, 0.41], [0, -1.0, 0], [0.52, 0, -1.53]]}, {"site": "O3", "mean": -2.04, "tensor": [[-1.34, 0, 1.01], [0, -1.09, 0], [0.98, 0, -3.69]]}, {"site": "O4", "mean": -1.66, "tensor": [[-3.25, 0, -0.03], [0, -0.83, 0], [0.03, 0, -0.9]]}, {"site": "O5", "mean": -1.94, "tensor": [[-1.33, -0.04, 0.23], [0.01, -2.87, 1.03], [0.02, 1.12, -1.63]]}, {"site": "O6", "mean": -2.09, "tensor": [[-1.36, 0.85, -0.66], [1.08, -3.09, 1.31], [-0.65, 1.22, -1.82]]}]}, "ground_state": {"method": "r²SCAN", "program": "our DFT code", "energy_above_hull_meV_per_atom": 0, "magnetic_order_without_4f_moments": "none"}, "notes_on_the_results": {"notes": ["The structure's stability wasn't tested in HSE06. In r²SCAN a vibration at Γ is imaginary, at 44i cm⁻¹.", "The remaining notes are on the crystal's structure and ground state.", "Learned potentials relaxed some other structures of this formula and put them higher, and DFT didn't calculate them, so one may still be lower."]}, "run_times": {"this_property": ["Our DFT code, HSE06 single point (28 atoms, 8 k-points): 98 s on 16 vCPUs (Intel Xeon).", "Our DFT code, HSE06 DFPT permittivity and Born charges with their ground state (28 atoms, 8 k-points): 10 min on 16 vCPUs (Intel Xeon).", "Together these used 3.1 vCPU-hours."]}}